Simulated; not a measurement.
{"property": "adsorption energy", "adsorbate": "NiCp2", "adsorbate_name": "bis(cyclopentadienyl)nickel", "adsorbate_formula": "C10H10Ni", "surface": "bare Ru(0001)", "series": ["Adsorption of the compounds MCp2 on bare Ru(0001), changing the central atom M", "Adsorption of NiCp2 on the close-packed faces of bare metals, changing the metal", "Adsorption of NiCp2 on the metals, nitrides and oxides that meet in selective deposition, changing the surface", "Adsorption of NiCp2 on Ru(0001), changing how the surface is ended"], "definition": "The energy of the slab with one adsorbate, less those of the relaxed clean slab and the free adsorbate, so that a negative one means binding. It has no zero-point, thermal or spin–orbit term.", "method": "Plane-wave PAW DFT, with a dipole correction and Gaussian smearing of 0.2 eV, extrapolated to none. r²SCAN+rVV10 relaxed the slabs at a cutoff of 570 eV with a shifted 2×2 mesh, and their energies are single points with a shifted 3×3 mesh. rev-vdW-DF2 and vdW-DF2 each relaxed the lowest structure and its references again, with no search of its own (so a looser form may be lower in it) and with the slab scaled to its own lattice, at 510 eV (570 for vdW-DF2). The free adsorbate is in a box, at Γ with 0.01 eV of smearing, relaxed from a conformer that the learned potential OrbMol chose. The DFT code's cutoffs are the middle of a smooth edge, and its single points have its search for lower electronic states. The slab's runs have no spin, and that with the adsorbate was tested for a magnetic state.", "slab": "The slab was cut from the bulk crystal, with 4 atomic layers. The lowest 2 are held at the bulk's places. Its cell has 64 Ru, and one adsorbate on one side, which is 0.99 per nm².", "search": "The learned potential PET-MAD with D3 and another learned potential proposed poses from 240 starts and 48 further moves. DFT took a few steps in 14 trials, and went on to relax 1. The search was for the whole molecule, and didn't look for its reactions, whose products may lie much lower. A further search with PET-MAD, from 80 more starts, let the molecule's ligands slip on its metal, and DFT's trials include its best whole poses. Starts were put in contact, so a barrier may lie between the gas and a structure here.", "known_errors": "Against 16 measured energies of NH₃ and small organic molecules on Cu, Ag, Au and Pt, r²SCAN+rVV10 failed our check. It missed them by 0.22 eV on average (31% of their mean), always binding too strongly, and changes between like cases by 0.22 eV (42%). The other methods' errors in the energies were 11% in rev-vdW-DF2, 34% in vdW-DF2 and 55% in RPBE (4 cases). None of those adsorbates had Ni. Against the RPA on its own structures, on Cu, Ru, Mo and TiN, r²SCAN+rVV10 bound molecules more strongly by 0.42 eV on average (44%, in 38 cases), and atoms and radicals by 0.45 eV (12%, in 17). rev-vdW-DF2 did so by 21% and 13%. In 70 random cases, two searches that were at least as thorough as this one differed by over 0.05 eV in five (by up to 1.2 eV, or about 50%), and in a sixth only one of them found a minimum with the molecule whole. So a lower structure is missed in a few per cent or more. In 25 cases, 1.3 to 2 times the area moved the energy by 0.02 eV on average (1%), and 0.19 at most. On ten metallic faces two more held layers moved CO's and O's energies by 0.06 eV on average (2%), and by 0.13 at most.", "notes": ["A ligand has slipped or loosened, so that 4 of the molecule's 10 Ni–C bonds are still near a normal length."], "doubts": ["Some of these results are doubtful; see the notes after them."], "adsorption_energy_eV": {"r²SCAN+rVV10": -3.86, "rev-vdW-DF2": -3.85, "vdW-DF2": -2.11}, "agreement": "The 3 functionals agree on the sign. They span 1.75 eV, or 45% of r²SCAN+rVV10's value.", "in_r²SCAN+rVV10": {"geometry": {"about": "A bond here is a distance within 0.4 Å of the sum of two covalent radii, or 0.3 Å with H.", "binding": "Its Ni is bonded to 3 Ru of the surface; 4 of its C are each bonded to 1 Ru of the surface; 2 of its C are each bonded to 3 Ru of the surface; 2 of its H are each bonded to 1 Ru of the surface. Within the adsorbate 5 Ni–C bonds opened.", "bonds_to_the_surface": {"adsorbate Ni (which had bonds to 10 C) to surface Ru": {"ang": [2.35, 2.43, 2.68], "bond_index_ICOBI": [0.37, 0.29, 0.21]}, "adsorbate C (which had bonds to 2 C, 1 H and 1 Ni) to surface Ru": {"ang": [2.19, 2.2, 2.26, 2.28, 2.33, 2.35, 2.35, 2.42, 2.55, 2.59], "bond_index_ICOBI": [0.44, 0.44, 0.38, 0.26, 0.24, 0.32, 0.22, 0.19, 0.11, 0.08]}, "adsorbate H (which had bonds to 1 C) to surface Ru": {"ang": [1.92, 2.05], "bond_index_ICOBI": [0.09, 0.06]}}, "height_of_its_lowest_Ni_over_the_outermost_Ru_ang": 1.83, "its_most_changed_bonds_free_and_adsorbed_ang": {"Ni–C": [[2.168, 3.66], [2.168, 3.361], [2.168, 3.279], [2.168, 3.108]], "C–H": [[1.079, 1.143], [1.079, 1.121], [1.079, 1.089], [1.079, 1.087]], "C–C": [[1.421, 1.469], [1.421, 1.468], [1.421, 1.466], [1.421, 1.466]]}, "largest_move_in_the_slab_but_for_H_ang": {"Ru": 0.15}, "shortest_distance_to_its_periodic_images_ang": 2.56}, "parts_of_the_energy_eV": {"straining_the_slab": 0.39, "straining_the_adsorbate": 4.99, "between_its_periodic_images_without_the_slab": -0.03, "joining_the_two_in_those_shapes": -9.21}, "rVV10's_term_within_the_whole_eV": -1.24, "bader_charges_e": {"net_on_the_adsorbate's_atoms": -0.67, "at_its_closest_bonds_before_and_after": {"adsorbate Ni (which had bonds to 10 C)": [0.83, 0.32], "adsorbate H (which had bonds to 1 C)": [0.04, 0.01], "adsorbate C (which had bonds to 2 C, 1 H and 1 Ni)": [-0.12, -0.13], "surface Ru": [-0.06, -0.03]}}, "dipole_of_the_free_adsorbate_debye": 0.0, "work_function_clean_and_covered_eV": [5.15, 3.72], "d_band_centre_of_the_clean_site_from_the_fermi_level_eV": {"Ru": -1.59}, "moments_muB": {"free_adsorbate": 2.0, "clean_slab": 0.0, "slab_with_the_adsorbate": 0.0, "of_which_on_the_adsorbate_by_hirshfeld": 0.0}, "structure": {"about": "In Å, from the slab's nearest atom, with z along the outward normal.", "cell_ang": [[10.788, 0.0, 0.0], [-5.394, 9.343, 0.0], [0.0, 0.0, 27.0]], "adsorbate": ["Ni -3.09 3.38 1.83", "C -3.04 1.46 2.93", "C -2.46 0.36 2.17", "C -1.09 0.78 1.85", "C -0.88 2.09 2.41", "C -2.05 2.44 3.20", "H -3.97 1.35 3.48", "H -2.67 -0.66 2.50", "H -0.22 0.04 1.91", "H 0.10 2.52 2.58", "H -2.03 3.13 4.03", "C -4.17 6.55 2.15", "C -3.49 5.40 2.78", "C -4.43 4.35 2.97", "C -5.67 4.73 2.30", "C -5.54 6.10 1.88", "H -3.95 7.54 2.55", "H -2.57 5.52 3.34", "H -4.44 3.67 3.81", "H -6.63 4.29 2.55", "H -6.41 6.80 1.99"], "nearest_atoms_of_the_slab": ["Ru 0.00 0.00 0.00", "Ru -6.78 6.96 -0.01", "Ru -4.02 6.97 0.01", "Ru -2.74 0.00 0.01", "Ru -5.45 4.62 0.05", "Ru -1.31 2.33 0.12", "Ru -2.69 4.76 -0.03", "Ru -4.16 2.24 -0.03", "Ru 1.36 2.34 -0.04", "Ru -8.16 4.64 -0.03", "Ru -6.77 2.28 -0.03", "Ru -4.08 -2.37 -0.02", "Ru -2.71 9.34 -0.03", "Ru 0.00 4.68 -0.02", "Ru -1.35 6.99 -0.04", "Ru -5.43 -0.01 -0.03", "Ru -2.72 3.10 -2.05"]}}, "as_the_other_functionals_relaxed_it": {"rev-vdW-DF2": {"lattice_longer_by_percent": 0.5, "binding": "Its Ni is bonded to 3 Ru of the surface; 4 of its C are each bonded to 1 Ru of the surface; 1 of its C is bonded to 2 Ru of the surface; 1 of its C is bonded to 3 Ru of the surface; 2 of its H are each bonded to 1 Ru of the surface. Within the adsorbate 5 Ni–C bonds opened.", "bond_from_its_Ni_to_Ru_ang": 2.36}, "vdW-DF2": {"lattice_longer_by_percent": 3.6, "binding": "Its Ni is bonded to 3 Ru of the surface; 3 of its C are each bonded to 1 Ru of the surface. Within the adsorbate 7 Ni–C bonds opened.", "bond_from_its_Ni_to_Ru_ang": 2.43}}, "orbital_levels_from_the_vacuum_eV": {"about": "An empty level within 1.2 eV of the vacuum is left out.", "r²SCAN+rVV10": {"free_adsorbate": {"highest_filled": -4.05, "lowest_empty": -2.15}}}, "notes_on_the_results": {"doubts": ["It counts as whole, but has 6 Ni–C bonds stretched by over 18%, and so has gone part of the way to a reaction."]}, "runs_below": "They are those on the slab with its adsorbate, and any that ran out of memory. The references' had like inputs, and are left out with their warnings. The first steps were stopped after six on purpose, which the DFT code can call a failure.", "run_times": ["relaxations with a learned potential, and not DFT (85 atoms): 30 s on one shared H100.", "search for poses with the learned potential PET-MAD-S 1.6.0 and D3, 2 runs (85 atoms): 1,352 to 1,372 s each on 16 vCPUs (AMD EPYC, Intel Xeon).", "r²SCAN+rVV10 first steps from several poses in the DFT code, 4 runs (85 atoms): 914 to 2,056 s each on 8 vCPUs (AMD EPYC).", "r²SCAN+rVV10 relaxation (85 atoms): 488 s on 8 vCPUs (AMD EPYC).", "r²SCAN+rVV10 single point (85 atoms): 978 s on 16 vCPUs (AMD EPYC).", "rev-vdW-DF2 relaxation (85 atoms): 159 s on 8 vCPUs (AMD EPYC).", "rev-vdW-DF2 single point (85 atoms): 117 s on 8 vCPUs (AMD EPYC).", "vdW-DF2 relaxation (85 atoms): 511 s on 8 vCPUs (AMD EPYC).", "vdW-DF2 single point (85 atoms): 100 s on 8 vCPUs (AMD EPYC)."]}